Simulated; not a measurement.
{"formula": "LaNiPdGe2", "space_group": "I-4m2", "property": "orbital make-up of the electronic states", "method": {"name": "r²SCAN, with Löwdin's projections of the states", "program": "our DFT code", "known_error": "In our tests on 61 crystals, our DFT code and VASP agreed within 0.05 eV on a centre and 1 point on a share nine times in ten, but another choice of orbitals often changes a share by 10 to 60% of itself, and typically moves a centre by 0.1 eV, or by 0.3 for an early metal's d and 0.7 for a metal's p."}, "notes": ["Our DFT code projects the states on free atoms' orbitals, made orthogonal by Löwdin's method, and our own script averages over energy, so counts and shares are approximate.", "A shell's centre is the mean energy of the middle 80% of its filled states, over all its element's atoms, and its marks are the means around their 10% and 90% points. Its count includes its share of the bonds, so a formally empty shell has one too.", "Energies are from the Fermi level, and states are counted down to −12 eV, or −17 for La 5d, Ge 4s and Ge 4p. A shell may have gaps between its marks, so its centre is a mean and needn't be a level. Weight in a distant band can pull a mark far out, and the centre too.", "Densities of states are of both spins, and are converged to about 5%, except beside narrow peaks and in dips. Those at the Fermi level are averaged over about 0.1 eV, so beside a steep edge they take in its tail.", "The rest of the states lies in shells that aren't named, such as most elements' outer s, or in no orbital, as between the atoms. Most metals' empty p shells aren't projected on, so their neighbours' counts and shares take in part of that weight.", "The d shell of La is wide enough to take in part of the neighbours' states, so its weight in the filled states and at the Fermi level can be too high.", "The f shell of La is empty in the free atom, so its count is mixed in from other states, and its weight in the filled states and at the Fermi level depends much on the projection."], "caution": "The crystal's structure or ground state is in some doubt; see the notes after the results.", "values": {"filled_shells": {"La 5d": {"electrons_per_atom": 2.1, "centre_eV": -2.53, "lower_mark_eV": -8.0, "upper_mark_eV": -0.2}, "La 4f": {"electrons_per_atom": 0.2, "centre_eV": -2.03, "lower_mark_eV": -5.5, "upper_mark_eV": -0.2}, "Ni 3d": {"electrons_per_atom": 8.9, "centre_eV": -1.65, "lower_mark_eV": -2.8, "upper_mark_eV": -0.5}, "Pd 4d": {"electrons_per_atom": 9.2, "centre_eV": -3.65, "lower_mark_eV": -5.0, "upper_mark_eV": -1.7}, "Ge 4s": {"electrons_per_atom": 1.4, "centre_eV": -8.96, "lower_mark_eV": -10.3, "upper_mark_eV": -4.2}, "Ge 4p": {"electrons_per_atom": 2.9, "centre_eV": -3.13, "lower_mark_eV": -6.0, "upper_mark_eV": -0.6}}, "states_at_the_fermi_level_per_eV_per_atom": 0.63, "mean_states_per_eV_per_atom_in_ranges_from_the_fermi_level": {"−1.5 to 0 eV": 0.89, "−0.3 to 0 eV": 0.9, "0 to 0.3 eV": 0.51, "0 to 1.5 eV": 0.35}, "shares_at_the_fermi_level_percent": {"Ni 3d": 30, "Ge 4p": 24, "La 5d": 24, "Pd 4d": 11, "Ge 4s": 3, "La 4f": 2, "the rest": 5}, "states_at_the_fermi_level_per_eV_per_atom_of_its_element": {"La 5d": 0.76, "La 4f": 0.075, "Ni 3d": 0.96, "Pd 4d": 0.35, "Ge 4s": 0.046, "Ge 4p": 0.39}}, "structure": {"cell": {"a": 4.289, "c": 10.043}, "sites": [["La", "2a", 0, 0, 0], ["Ni", "2c", 0, 0.5, 0.25], ["Pd", "2d", 0, 0.5, 0.75], ["Ge", "4e", 0, 0, 0.3713]], "relaxed_in": "r²SCAN", "starting_structure": "a calculated one from the Alexandria database"}, "ground_state": {"method": "r²SCAN", "program": "our DFT code", "energy_above_hull_meV_per_atom": 51, "magnetic_order": "none"}, "notes_on_the_results": {"notes": ["Within 1.5 eV of the Fermi level the density of states, per eV and atom and averaged over about 0.1 eV, is highest (2.03) at the lower end of that range. Within 1.5 eV of the Fermi level it is lowest (0.19) at +1.35 eV.", "The remaining notes are on the crystal's structure and ground state.", "The crystal lies 51 meV per atom above another structure of this formula, one built by analogy with a form of LaPdPtGe₂, in space group P4/nmm."]}, "run_times": {"this_property": ["Our DFT code, r²SCAN single point with density of states (5 atoms, 9×9×9 k-mesh, 17×17×17 k-mesh for the density of states): 1.7 min on 4 vCPUs (Intel Xeon)."]}}